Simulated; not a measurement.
{"formula": "Ni2PtSi4", "space_group": "R-3m", "property": "phonon spectrum", "method": {"name": "harmonic phonons by finite displacements in r²SCAN", "program": "The DFT code for the forces and phonopy 4.13 for the interpolation, with our own scripts for the force constants and sums", "known_error": "In our tests on crystals that r²SCAN makes metals without moments, the entropy at 298 K was typically 2% from the measured one and at worst 13% too low (13 crystals), the highest optical frequency at Γ, without any longitudinal shift, typically 4% and at worst 14% (14), and the zone's boundary wasn't tested."}, "notes": ["The force constants are from frozen waves at 8 distinct wavevectors, on a superlattice that is at least 14 Å across.", "The electrons are smeared by 0.15 eV, which weakens any anomaly that comes from the Fermi surface.", "The sums over the modes are given whether or not the crystal survives to each temperature, and leave out anharmonicity, thermal expansion and the electrons' part.", "The k-points can move a metal's low modes far: in our tests a denser mesh raised one by half in one metal, and made a large imaginary one real in another.", "An instability that the Fermi surface causes between the calculated wavevectors could be missed, as could a weak one to a uniform strain.", "The Debye temperature is that of a Debye spectrum with the same mean frequency, and can lie far from the usual one, which rests on the sound waves.", "The dispersion's lines are in the reciprocal axes of the conventional cell, and run from Γ up to the wave that doubles the primitive cell. A point with * is interpolated, which is least sure for the lowest branches, and can make a real mode imaginary.", "Wavevectors q are in the reciprocal axes of the conventional cell.", "The values leave out spin–orbit coupling."], "values": {"has_imaginary_modes": false, "highest_frequency_cm-1": 423, "optical_frequencies_at_gamma_cm-1": [72, 72, 125, 125, 182, 237, 237, 277, 277, 288, 288, 315, 340, 340, 360, 368, 386, 386], "frequencies_at_zone_boundary_cm-1": {"q = (0, 0, 3/2)": [48, 48, 72, 72, 112, 112, 112, 174, 181, 264, 279, 279, 288, 288, 314, 339, 339, 362, 365, 386, 386], "q = (0, 1/2, 1)": [56, 68, 110, 124, 167, 169, 181, 227, 229, 263, 267, 287, 290, 298, 331, 338, 348, 350, 396, 414, 423], "q = (1/2, 0, 1/2)": [62, 67, 101, 103, 172, 173, 198, 214, 231, 260, 278, 281, 300, 300, 316, 333, 346, 361, 396, 414, 420]}, "dispersion_cm-1": {"(ζ, 0, 0)": {"ζ = 0": [0, 0, 0, 72, 72, 125, 125, 182, 237, 237, 277, 277, 288, 288, 315, 340, 340, 360, 368, 386, 386], "ζ = 3/8*": [65, 65, 96, 97, 164, 165, 184, 217, 228, 254, 279, 279, 297, 299, 315, 334, 345, 356, 394, 409, 417], "ζ = 3/4": [58, 67, 88, 95, 146, 151, 169, 201, 217, 241, 279, 279, 295, 299, 318, 337, 342, 351, 391, 396, 407], "ζ = 9/8*": [50, 52, 79, 84, 116, 123, 130, 189, 197, 249, 281, 287, 287, 293, 311, 334, 341, 360, 377, 387, 393], "ζ = 3/2": [56, 68, 110, 124, 167, 169, 181, 227, 229, 263, 267, 287, 290, 298, 331, 338, 348, 350, 396, 414, 423]}, "(ζ, ζ, 0)": {"ζ = 0": [0, 0, 0, 72, 72, 125, 125, 182, 237, 237, 277, 277, 288, 288, 315, 340, 340, 360, 368, 386, 386], "ζ = 1/6*": [63, 70, 78, 101, 157, 163, 169, 205, 214, 243, 282, 287, 295, 302, 305, 339, 344, 347, 392, 405, 409], "ζ = 1/4": [69, 71, 100, 132, 173, 181, 183, 218, 232, 250, 270, 284, 293, 311, 311, 336, 349, 350, 401, 417, 417], "ζ = 1/3*": [72, 73, 114, 147, 181, 187, 193, 220, 239, 244, 258, 287, 289, 317, 323, 330, 347, 351, 407, 418, 421], "ζ = 1/2": [56, 68, 110, 124, 167, 169, 181, 227, 229, 263, 267, 287, 290, 298, 331, 338, 348, 350, 396, 414, 423]}, "(0, 0, ζ)": {"ζ = 0": [0, 0, 0, 72, 72, 125, 125, 182, 237, 237, 277, 277, 288, 288, 315, 340, 340, 360, 368, 386, 386], "ζ = 3/8*": [17, 17, 37, 72, 72, 123, 123, 182, 221, 249, 277, 277, 288, 288, 315, 340, 340, 360, 368, 386, 386], "ζ = 3/4*": [32, 32, 71, 72, 72, 119, 119, 181, 203, 257, 278, 278, 288, 288, 315, 340, 340, 361, 367, 386, 386], "ζ = 9/8*": [44, 44, 72, 72, 99, 114, 114, 180, 185, 262, 279, 279, 288, 288, 314, 339, 339, 361, 366, 386, 386], "ζ = 3/2": [48, 48, 72, 72, 112, 112, 112, 174, 181, 264, 279, 279, 288, 288, 314, 339, 339, 362, 365, 386, 386]}}, "density_of_states": {"bin_width_cm-1": 25, "percent_of_modes": [0, 1, 9, 3, 6, 3, 6, 7, 5, 6, 5, 14, 6, 12, 4, 5, 9]}, "mean_frequency_cm-1": 249, "mean_frequency_by_element_cm-1": {"Ni": 233, "Pt": 99, "Si": 294}, "debye_temperature_of_the_mean_frequency_K": 478, "widest_gap_cm-1": 0, "zero_point_energy_meV_per_atom": 46.3, "vibrational_free_energy_meV_per_atom": {"50 K": 46, "100 K": 44, "200 K": 31, "298 K": 9, "600 K": -98, "1000 K": -298}, "vibrational_entropy_J_per_K_mol_atoms": {"50 K": 2.1, "100 K": 6.9, "200 K": 17.2, "298 K": 25.4, "600 K": 41.6, "1000 K": 54.0}, "isochoric_heat_capacity_J_per_K_mol_atoms": {"50 K": 4.1, "100 K": 10.6, "200 K": 18.8, "298 K": 21.8, "600 K": 24.1, "1000 K": 24.6}, "isochoric_specific_heat_at_298_K_J_per_g_K": 0.359, "mean_on_site_force_constant_N_per_m": {"Ni": 219, "Pt": 153, "Si": 156}, "rms_displacement_along_one_axis_at_298_K_Å": {"Ni": 0.069, "Pt": 0.082, "Si": 0.077}, "rms_displacement_along_one_axis_at_0_K_Å": {"Ni": 0.039, "Pt": 0.033, "Si": 0.049}, "rms_displacement_by_axis_at_298_K_Å": {"Ni": {"c": 0.058, "perpendicular to c": 0.074}, "Pt": {"c": 0.055, "perpendicular to c": 0.093}, "Si": {"c": 0.086, "perpendicular to c": 0.073}}}, "structure": {"cell": {"a": 3.668, "c": 24.449}, "sites": [["Ni", "6c", 0, 0, 0.1029], ["Pt", "3a", 0, 0, 0], ["Si", "6c", 0, 0, 0.1964], ["Si", "6c", 0, 0, 0.3911]], "relaxed_in": "r²SCAN", "starting_structure": "a calculated one from the Alexandria database"}, "ground_state": {"method": "r²SCAN", "program": "dft", "energy_above_hull_meV_per_atom": 2, "magnetic_order": "none"}, "notes_on_the_results": {"notes": ["The zone's boundary is listed only where a wave doubles the cell. The softest mode there has 95% of its kinetic energy on Pt, and moves the atoms mostly perpendicular to c. Pt moves furthest.", "The spectrum has no gap wider than 6 cm⁻¹."]}, "run_times": {"this_property": ["r²SCAN single point (7 atoms, 1,152 k-points): 9 s on 4 vCPUs (AMD EPYC).", "r²SCAN single point, 54 runs: from 10 s (7 atoms, 1,152 k-points) to 2.2 min (28 atoms, 288 k-points) on 16 vCPUs, summing to 39 min.", "phonopy, phonon spectrum and thermal properties from given force constants (7 atoms): 2 s on 4 vCPUs (AMD EPYC).", "phonopy, phonon density of states from given force constants (7 atoms): 1 s on 4 vCPUs (AMD EPYC).", "phonopy, phonon dispersion from given force constants (7 atoms): 1 s on 4 vCPUs (AMD EPYC).", "Together these used 10 vCPU-hours."]}}